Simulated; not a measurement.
{"formula": "SrPb2CdF8", "space_group": "Pmmm", "property": "relaxed structure and formation energy", "method": {"name": "r²SCAN", "program": "dft", "known_error": "On oxides and halides in our tests, it missed measured formation enthalpies by 0.07 eV per atom and volumes by 1% on average. Its competing phases and elements may have used any of our builds. Put on one zero, their energies agreed within 0.13 meV per atom in nine of ten, but about one magnetic run in fifty ended in another state."}, "notes": ["A learned potential took the relaxation's first steps, and DFT finished it. No distortion of lower symmetry was looked for, except any that an order of spins or orbitals brings, so the crystal may be unstable against one.", "The values with spin–orbit coupling rest on a further run, with no atom moved. All the others leave it out. In our tests on four compounds of Pb, formation energies lay 0.12 eV per atom below measured enthalpies on average without the coupling, and 0.03 below with it.", "The hull is built from a list of measured and predicted phases of these elements, in the same method. Most of those were relaxed by a learned potential and then loosely by DFT, which in a few left the potential's cell as it was.", "Without spin–orbit coupling, which lowers free atoms of Tl, Pb, Bi and Po, the cohesive energy is too high.", "A label such as F1 counts that element's sites, in the structure's order.", "The formation energy is relative to fcc Sr (ferromagnetic in r²SCAN, unlike the real metal; the moments lower that metal by about 8 meV per Sr atom), fcc Pb, hcp Cd and F₂ molecules.", "Our list of phases has no other structure of this formula, so none was compared.", "Without spin–orbit coupling, the gap in r²SCAN of a halide of Tl or Pb is typically about 10% too narrow.", "With spin–orbit coupling a gap in r²SCAN is usually too narrow, so it needn't be nearer the real one than the gap without."], "structure": {"cell": {"a": 4.066, "b": 5.795, "c": 8.081}, "sites": [["Sr", "1a", 0, 0, 0], ["Pb", "2t", 0.5, 0.5, 0.2591], ["Cd", "1c", 0, 0, 0.5], ["F", "2o", 0.5, 0.2462, 0], ["F", "2p", 0.5, 0.228, 0.5], ["F", "4u", 0, 0.2362, 0.2644]], "relaxed_in": "r²SCAN", "before_relaxation": {"source": "a calculated one from the Alexandria database", "space_group": "Pmmm", "cell": {"a": 4.128, "b": 5.863, "c": 8.197}, "sites": [["Sr", "1a", 0, 0, 0], ["Pb", "2t", 0.5, 0.5, 0.2583], ["Cd", "1c", 0, 0, 0.5], ["F", "2o", 0.5, 0.2458, 0], ["F", "2p", 0.5, 0.2304, 0.5], ["F", "4u", 0, 0.2375, 0.2631]]}}, "values": {"formation_energy_eV_per_atom": -2.951, "energy_above_hull_meV_per_atom": 13, "cohesive_energy_eV_per_atom": 4.24, "band_gap_eV": 4.15, "gap_is_direct": true, "least_direct_gap_eV": 4.15, "density_g_per_cm3": 6.68, "volume_Å3_per_atom": 15.87, "magnetic_order": "none", "formation_energy_with_spin_orbit_eV_per_atom": -2.886, "band_gap_with_spin_orbit_eV": 3.95, "least_direct_gap_with_spin_orbit_eV": 3.95, "dimensions_of_bonding": 3, "is_polar": false, "nearest_neighbours_Å": {"Cd–F": 2.34, "Sr–F": 2.48, "Pb–F": 2.51}, "neighbours": {"Sr": "8 F (4 at 2.48 and 4 at 2.54 Å) [SrF₈ cube]", "Pb": "8 F (2 at 2.51, 4 at 2.54 and 2 at 2.56 Å) [PbF₈ cube]", "Cd": "8 F (4 at 2.34 and 4 at 2.42 Å) [CdF₈ cube]", "F1": "2 Sr at 2.48 Å and 2 Pb at 2.56 Å", "F2": "2 Cd at 2.42 Å and 2 Pb at 2.51 Å", "F3": "1 Cd at 2.34 Å, 1 Sr at 2.54 Å and 2 Pb at 2.54 Å"}, "shortest_distances_of_other_pairs_Å": {"Pb–Pb": 3.89}, "lowest_mixture_of_other_formulas": [{"formula": "SrPb2F6", "space_group": "Immm", "share_of_atoms": 0.75, "formation_energy_eV_per_atom": -3.119, "structure_is_from": "OQMD"}, {"formula": "CdF2", "space_group": "Fm-3m", "share_of_atoms": 0.25, "formation_energy_eV_per_atom": -2.495, "structure_is_from": "the Materials Project"}], "energy_above_that_mixture_meV_per_atom": 13}, "notes_on_the_results": {"notes": ["Through its 8 F, Sr shares edges with 2 Sr, 8 Pb and 2 Cd. Through its 8 F, Pb shares edges with 4 Sr, 4 Pb and 4 Cd. Through its 8 F, Cd shares edges with 2 Sr, 8 Pb and 2 Cd.", "No moments survive from a start with parallel spins.", "The band gap is direct, at the zone-boundary point k = (0, 0.5, 0). The valence bands are as high at the zone-boundary point k = (0.5, 0.5, 0.5), to within 0.01 eV. Here k is in the reciprocal axes of the conventional cell."]}, "run_times": {"relaxation_and_ground_state": ["The learned potential PET-MAD, first guess at the structure, which DFT may not use (12 atoms): 14 s on 4 vCPUs (AMD EPYC).", "r²SCAN single point, 2 runs (12 atoms): 6 s (36 k-points) and 11 s (48 k-points, spin-polarised) on 4 vCPUs (Intel Xeon).", "r²SCAN relaxation (12 atoms, 48 k-points, 6 steps): 14 s on 4 vCPUs (Intel Xeon).", "r²SCAN relaxation (12 atoms, 210 k-points, 2 steps): 7 s on 16 vCPUs (Intel Xeon).", "r²SCAN single point with band energies, 2 runs (12 atoms, 48 k-points): 8 s (bands at 24 k-points) and 13 s (bands at 87 k-points) on 4 vCPUs (Intel Xeon).", "r²SCAN+SOC single point with band energies, 2 runs (12 atoms, 36 k-points): 11 s (bands at 12 k-points) and 16 s (with a search for the band edges over many further k-points) on 16 vCPUs (Intel Xeon).", "Together these used 13 vCPU-minutes."]}}